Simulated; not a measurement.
{"formula": "NiIr2", "space_group": "Cmcm", "property": "plasma frequency and Fermi velocity", "method": {"name": "r²SCAN", "program": "The DFT code and BoltzTraP2 26.3.1", "known_error": "In our tests on 28 metals, its plasma frequencies missed the measured ones by 13% in the median and were mostly too high, most of all in the magnets Fe and FeSn, at 1.7 and 2.6 times the measured."}, "notes": ["BoltzTraP2 interpolated the bands from 4032 irreducible k-points. The sums over the Fermi surface are at 300 K, without spin–orbit coupling. The plasma frequency is Drude's, unscreened. All electrons are taken to have one mean free path λ, which isn't calculated. Correlations that make electrons heavier are left out.", "These are the figures of the magnetic order that is given, and can change much with that order."], "caution": "The crystal's structure or ground state is in some doubt; see the notes after the results.", "structure": {"cell": {"a": 7.895, "b": 4.563, "c": 4.359}, "sites": [["Ni", "4c", 0, 0.1717, 0.25], ["Ir", "8g", 0.1635, 0.6745, 0.25]], "relaxed_in": "r²SCAN", "starting_structure": "a calculated one from the Alexandria database"}, "values": {"plasma_frequency_eV": 4.25, "rms_fermi_velocity_1e5_m_per_s": 2.84, "resistivity_times_mean_free_path_1e-16_ohm_m2": 8.54, "lowest_plasma_frequency_eV": 3.78, "highest_plasma_frequency_eV": 4.88, "resistivity_times_mean_free_path_along_best_axis_1e-16_ohm_m2": 6.28, "resistivity_times_mean_free_path_along_worst_axis_1e-16_ohm_m2": 11.0}, "ground_state": {"method": "r²SCAN", "program": "dft", "energy_above_hull_meV_per_atom": 71, "magnetic_order": "antiferromagnetic", "kind_of_order_is_decided_in_this_method": false}, "notes_on_the_results": {"notes": ["The plasma frequency is 4.88 eV along c, 4.02 along b and 3.78 along a, with a root mean square of 4.25. On their own k-mesh, these sums have 1.12 states per eV and atom at the Fermi level.", "The resistivity times λ is 6.28 × 10⁻¹⁶ Ω m² along c, 9.85 along b and 11.0 along a, with a harmonic mean of 8.54.", "The remaining notes are on the crystal's structure and ground state.", "Another structure of this formula, one from Alexandria in space group Immm, lies 64 meV per atom below the crystal.", "The magnetic order is undecided, since the lowest states are too close to rank with confidence. Only some starts reach its moments, and DFT often gives such a metal moments that the real one lacks, so this one's may not be real.", "Spin–orbit coupling takes the ground state's largest spin moment from 0.38 to 0.17 μB."]}, "run_times": {"this_property": ["r²SCAN single point with band energies, 21 runs (12 atoms, 576 k-points, spin-polarised): from 22 s (bands at 90 k-points) to 46 s (bands at 320 k-points) on 16 vCPUs (AMD EPYC), summing to 12 min.", "BoltzTraP2, band interpolation and Boltzmann transport, 4 runs (12 atoms, 24 bands): from 8 s (90 irreducible k-points) to 19 s (1,500 irreducible k-points) on 4 vCPUs (AMD EPYC), summing to 44 s.", "BoltzTraP2, band interpolation and Boltzmann transport (12 atoms, 24 bands, 4,032 irreducible k-points): 59 s on 32 vCPUs (AMD EPYC).", "Together these used 3.8 vCPU-hours."]}}